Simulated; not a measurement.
{"formula": "Ce2TcNi3Si4", "space_group": "P-4m2", "property": "orbital make-up of the electronic states", "method": {"name": "r²SCAN, with Löwdin's projections of the states", "program": "our DFT code", "known_error": "In our tests on 61 crystals, our DFT code and VASP agreed within 0.05 eV on a centre and 1 point on a share nine times in ten, but another choice of orbitals often changes a share by 10 to 60% of itself, and typically moves a centre by 0.1 eV, or by 0.3 for an early metal's d and 0.7 for a metal's p."}, "notes": ["Our DFT code projects the states on free atoms' orbitals, made orthogonal by Löwdin's method, and our own script averages over energy, so counts and shares are approximate.", "A shell's centre is the mean energy of the middle 80% of its filled states, over all its element's atoms, and its marks are the means around their 10% and 90% points. Its count includes its share of the bonds, so a formally empty shell has one too.", "Energies are from the Fermi level, and states are counted down to −12 eV, or −17 for Ce 5d and Si 3p. A shell may have gaps between its marks, so its centre is a mean and needn't be a level. Weight in a distant band can pull a mark far out, and the centre too.", "Densities of states are of both spins, and are converged to about 5%, except beside narrow peaks and in dips. Those at the Fermi level are averaged over about 0.1 eV, so beside a steep edge they take in its tail.", "The rest of the states lies in shells that aren't named, such as most elements' outer s, or in no orbital, as between the atoms. Most metals' empty p shells aren't projected on, so their neighbours' counts and shares take in part of that weight.", "The d shell of Ce is wide enough to take in part of the neighbours' states, so its weight in the filled states and at the Fermi level can be too high.", "These states are calculated without spin–orbit coupling, which would split Ce 4f.", "The remaining notes are on the crystal's structure and ground state.", "r²SCAN leaves the 4f electron of trivalent Ce at the Fermi level, which can make an insulator a metal. A partly filled 4f shell has several states in r²SCAN, and a calculation can end in one that is up to 0.1 eV per atom above the lowest.", "r²SCAN can give a metal moments that are too large, or that the real one lacks, and can choose the wrong order."], "caution": "The crystal's structure or ground state is in some doubt; see the notes after the results.", "values": {"filled_shells": {"Ce 5d": {"electrons_per_atom": 2.5, "centre_eV": -2.94, "lower_mark_eV": -7.9, "upper_mark_eV": -0.5}, "Ce 4f": {"electrons_per_atom": 1.1, "centre_eV": -0.68, "lower_mark_eV": -2.7, "upper_mark_eV": -0.1}, "Tc 4d": {"electrons_per_atom": 6.4, "centre_eV": -2.25, "lower_mark_eV": -5.0, "upper_mark_eV": -0.6}, "Ni 3d": {"electrons_per_atom": 8.8, "centre_eV": -2.38, "lower_mark_eV": -3.8, "upper_mark_eV": -1.2}, "Si 3p": {"electrons_per_atom": 2.8, "centre_eV": -3.34, "lower_mark_eV": -6.1, "upper_mark_eV": -0.9}}, "states_at_the_fermi_level_per_eV_per_atom": 0.5, "mean_states_per_eV_per_atom_in_ranges_from_the_fermi_level": {"−1.5 to 0 eV": 0.82, "−0.3 to 0 eV": 0.69, "0 to 0.3 eV": 0.72, "0 to 1.5 eV": 1.93}, "shares_at_the_fermi_level_percent": {"Ce 4f": 45, "Ce 5d": 15, "Ni 3d": 12, "Si 3p": 12, "Tc 4d": 10, "the rest": 6}, "states_at_the_fermi_level_per_eV_per_atom_of_its_element": {"Ce 5d": 0.38, "Ce 4f": 1.12, "Tc 4d": 0.5, "Ni 3d": 0.2, "Si 3p": 0.15}}, "structure": {"cell": {"a": 4.058, "c": 9.574}, "sites": [["Ce", "2g", 0, 0.5, 0.2562], ["Tc", "1a", 0, 0, 0], ["Ni", "1b", 0.5, 0.5, 0], ["Ni", "2g", 0, 0.5, 0.6199], ["Si", "1c", 0.5, 0.5, 0.5], ["Si", "1d", 0, 0, 0.5], ["Si", "2g", 0, 0.5, 0.8685]], "relaxed_in": "r²SCAN", "starting_structure": "a calculated one from the Alexandria database"}, "ground_state": {"method": "r²SCAN", "program": "our DFT code", "energy_above_hull_meV_per_atom": 0, "magnetic_order": "ferromagnetic", "kind_of_order_is_decided_in_this_method": false}, "notes_on_the_results": {"notes": ["Within 1.5 eV of the Fermi level the density of states, per eV and atom and averaged over about 0.1 eV, is highest (4.42) at +1.05 eV. It stays above half of that from +0.88 to +1.33 eV. Within 1.5 eV of the Fermi level it is lowest (0.50) at the Fermi level.", "The remaining notes are on the crystal's structure and ground state.", "The magnetic order is undecided, since the lowest states are too close to rank with confidence."]}, "run_times": {"this_property": ["Our DFT code, r²SCAN single point with density of states (10 atoms, 324 k-points, 1,792-point k-mesh for the density of states, spin-polarised): 36 s on 16 vCPUs (AMD EPYC)."]}}